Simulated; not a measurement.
{"formula": "SrAg2GeS4", "space_group": "I222", "property": "Pockels effect", "method": {"name": "r²SCAN perturbation theory for χ⁽²⁾, the Raman tensors, the Born charges and the vibrations at Γ, in a clamped cell at 0 K and at low optical frequency", "program": "The DFT code, with our own scripts for combining those by Veithen, Gonze and Ghosez's formula", "known_error": "In our tests on three crystals whose gaps in r²SCAN are under 1.5 eV, CdSe's r was 0.9 times the measured one, GaAs's 1.4 times, and CuCl's had the wrong sign."}, "notes": ["r is in Voigt's notation, with x, y and z along a, b and c. Symmetry gives the entries that aren't listed, and all change sign in the inverted crystal.", "Each largest value is over all polarisations of the light and directions of the field. The field's sense, which isn't given, is the one that makes r positive, and its parts' signs follow that.", "A field E changes the refractive index n by −n³rE/2.", "The remaining notes are on the crystal's structure and ground state.", "r²SCAN puts Cu's and Ag's filled d levels too high, so such a compound's gap is typically 0.6 to 1.1 eV too narrow, and can close."], "values": {"largest_r_pm_per_V": 3.56, "largest_n3r_pm_per_V": 52.2, "largest_n3r_over_the_permittivity_along_the_field_pm_per_V": 3.61, "of_the_largest_r": {"light_polarised": "at θ = 45° from z and φ = 0° from x", "field": "along b", "electrons_part_pm_per_V": 0.71, "ions_part_pm_per_V": 2.85, "clamped_permittivity_along_the_field": 15.7, "vibrations_that_give_most": [{"frequency_cm-1": 84, "part_pm_per_V": 1.5, "kinetic_energy": "47% on Sr, 19% on Ag, 19% on S and 15% on Ge"}, {"frequency_cm-1": 264, "part_pm_per_V": 0.87, "kinetic_energy": "71% on S, 16% on Ag and 13% on Ge"}, {"frequency_cm-1": 56, "part_pm_per_V": 0.62, "kinetic_energy": "46% on Ag, 24% on S and 23% on Sr"}]}, "of_the_largest_n3r_over_the_permittivity": {"light_polarised": "at θ = 57° from z and φ = 38° from x", "field": "at θ = 49° from z and φ = 50° from x", "refractive_index": 2.47, "r_pm_per_V": 3.06, "electrons_part_pm_per_V": 0.78, "ions_part_pm_per_V": 2.28, "clamped_permittivity_along_the_field": 12.8, "vibrations_that_give_most": [{"frequency_cm-1": 84, "part_pm_per_V": 0.62, "kinetic_energy": "47% on Sr, 19% on Ag, 19% on S and 15% on Ge"}, {"frequency_cm-1": 67, "part_pm_per_V": 0.58, "kinetic_energy": "55% on Ag and 30% on Sr"}]}, "r_pm_per_V": {"r52": -3.56, "r41": -2.58, "r63": -1.94}, "electrons_parts_pm_per_V": {"r52": -0.71, "r41": -0.75, "r63": -0.62}, "ions_parts_pm_per_V": {"r52": -2.85, "r41": -1.83, "r63": -1.33}, "refractive_indices_for_light_polarised": {"along a": 2.569, "along b": 2.499, "along c": 2.324}}, "structure": {"cell": {"a": 6.799, "b": 6.93, "c": 7.682}, "sites": [["Ag", "4i", 0, 0, 0.3013], ["Sr", "2b", 0.5, 0, 0], ["Ge", "2d", 0, 0.5, 0], ["S", "8k", 0.189, 0.3126, 0.8355]], "relaxed_in": "r²SCAN", "starting_structure": "a calculated one, made by putting other elements into a structure from the Materials Project or the Crystallography Open Database and relaxing it with the learned potential PET-OMat"}, "ground_state": {"method": "r²SCAN", "program": "dft", "energy_above_hull_meV_per_atom": 0, "magnetic_order": "none"}, "notes_on_the_results": {"notes": ["The electrons' response keeps r²SCAN's own gap, which is about 0.8 eV on its k-mesh, though a mesh can miss the band edges. The cell is clamped, as above its acoustic resonances, so the part that a piezoelectric strain adds is left out.", "The product n³r is largest for about the same light and field as r."]}, "run_times": {"this_property": ["r²SCAN DFPT Raman tensors and χ⁽²⁾ with their ground state (8 atoms, 4×4×4 k-mesh, 8×8×8 k-mesh for the density and further k-points of its own for the field's response): 5.3 min on 16 vCPUs (AMD EPYC).", "r²SCAN DFPT Γ-point phonons, permittivity and Born charges with their ground state (8 atoms, 5×5×5 k-mesh, further k-points of its own for the field's response): 39 s on 16 vCPUs (AMD EPYC).", "Together these used 95 vCPU-minutes."]}}